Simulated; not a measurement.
{"formula": "K3PbCe2S6", "space_group": "C2/m", "property": "band gap", "method": {"name": "HSE06, without phonons or spin–orbit coupling", "program": "dft", "known_error": "We have no test on such magnets, and in our tests on 44 magnetic insulators of 3d metals HSE06 missed the measured gap by 0.7 eV on average."}, "notes": ["Whether the gap is direct is judged in the zone of the magnetic cell, which is twice as large as the crystal's primitive cell and folds its bands.", "Spin–orbit coupling, which is left out, may narrow or close this gap.", "In our tests on 186 insulators with lead, it took 0.3 eV off the gap in the median, and up to 1.4.", "HSE06 with spin–orbit coupling isn't set up here for magnets.", "The remaining notes are on the crystal's structure and ground state.", "r²SCAN leaves the 4f electron of trivalent Ce at the Fermi level, which can make an insulator a metal. A partly filled 4f shell has several states in r²SCAN, and a calculation can end in one that is up to 0.1 eV per atom above the lowest.", "r²SCAN+rVV10 can give a metal moments that are too large, or that the real one lacks, and can choose the wrong order."], "caution": "Some of these results are doubtful; see the notes after them.", "structure": {"cell": {"a": 7.264, "b": 12.569, "c": 7.615, "beta": 108.53}, "sites": [["K", "2a", 0, 0, 0], ["K", "4g", 0, 0.3399, 0], ["Pb", "2d", 0, 0.5, 0.5], ["Ce", "4h", 0, 0.1673, 0.5], ["S", "4i", 0.2178, 0, 0.7088], ["S", "8j", 0.2466, 0.3239, 0.7106]], "relaxed_in": "r²SCAN+rVV10", "starting_structure": "a calculated one from the Alexandria database"}, "values": {"band_gap_eV": 0.28, "gap_type": "direct", "least_direct_gap_eV": 0.28, "band_gap_with_spin_orbit_eV": null, "sizes_of_the_largest_moments_within_atomic_spheres_μB": {"Ce": 0.65}}, "ground_state": {"method": "r²SCAN+rVV10", "program": "dft", "energy_above_hull_meV_per_atom": 0, "band_gap_eV": 0.0, "band_gap_with_spin_orbit_eV": 0.0, "magnetic_order": "antiferromagnetic", "kind_of_order_is_decided_in_this_method": false}, "notes_on_the_results": {"notes": ["HSE06's state is the lower of two that were found with the d or f orbitals filled differently, by 11 meV per atom.", "The remaining notes are on the crystal's structure and ground state.", "The magnetic order is undecided, since the states that were compared may fill their orbitals differently.", "The ground state's Fermi level lies less than 0.1 eV above a gap of about 0.9 eV, with 2 electrons between them for every 24 atoms, and less than 0.1 eV below a gap of about 0.6 eV, with 2 holes between them for every 24 atoms."]}, "run_times": {"this_property": ["HSE06 single point with band energies, 3 runs (24 atoms, 18 k-points, spin-polarised): from 20 min (bands at 7 k-points) to 36 min (bands at 8 k-points) on 32 vCPUs (AMD EPYC), summing to 77 min.", "PBEsol+U single point, 2 runs (24 atoms, 4 k-points, spin-polarised): 15 to 28 s each on 4 vCPUs (AMD EPYC).", "PBEsol+U search for the lowest filling of the orbitals (24 atoms, 4 k-points, spin-polarised, light settings): 92 s on 4 vCPUs (AMD EPYC).", "Together these used 41 vCPU-hours."]}}